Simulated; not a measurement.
{"formula": "La2Mg17Ru4", "space_group": "I-42m", "property": "Mössbauer parameters", "of": {"nucleus": "99Ru"}, "method": {"name": "r²SCAN", "program": "dft", "known_error": "In our tests its isomer shifts missed 11 measured ones by 0.06 mm/s on average, of a range of 1.9."}, "notes": ["The parameters are for atoms at rest. Velocities are for the γ ray of 89.4 keV. The coupling is eQVzz, for the excited level's tabulated quadrupole moment Q of +231 mb (Stone, IAEA, INDC(NDS)-0833, 2021).", "The isomer shift is against Ru metal, from the density at the nucleus by a straight line that is fitted to the measured shifts of 11 sites. Four of those are complex ions, which we calculated in salts of our own choice. We haven't compared this nucleus's calculated couplings with measured ones."], "values": {"sites": {"Ru": {"isomer_shift_mm_per_s": -0.38, "quadrupole_coupling_mm_per_s": 1.01, "Vzz_1e21_V_per_m2": 13.0, "asymmetry": 0.04, "Vzz_axis": "at right angles to c (towards a neighbouring La)"}}}, "structure": {"cell": {"a": 9.896, "c": 10.054}, "sites": [["La", "4e", 0, 0, 0.3472], ["Mg", "2a", 0, 0, 0], ["Mg", "8g", 0.3221, 0, 0.5], ["Mg", "8i", 0.2172, 0.2172, 0.0687], ["Mg", "16j", 0.0507, 0.2984, 0.8106], ["Ru", "8i", 0.1752, 0.1752, 0.3337]], "relaxed_in": "r²SCAN", "starting_structure": "a guess, made by putting other elements into another crystal's structure, and relaxing or resizing it with learned potentials"}, "ground_state": {"method": "r²SCAN", "program": "dft", "energy_above_hull_meV_per_atom": 10, "magnetic_order": "none"}, "notes_on_the_results": {"notes": ["By Löwdin's projections, Ru's d orbitals hold 8.07 electrons, and dxy + dx²−y² − (dxz + dyz)/2 − dz² is +0.19, with z along the axis of Vzz. These counts move charge from anions to cations, so they compare only between sites with like neighbours, and to about 0.03 electron. A positive imbalance makes Vzz more positive, but uneven p orbitals, which aren't counted, often outweigh it."]}, "run_times": {"this_property": ["r²SCAN single point with electric field gradients, 2 runs (23 atoms): 32 s (192 k-points) and 52 s (8×8×8 k-mesh) on 16 vCPUs (Intel Xeon).", "r²SCAN single point (23 atoms, 192 k-points): 24 s on 16 vCPUs (AMD EPYC).", "Together these used 29 vCPU-minutes."]}}